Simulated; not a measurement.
{"formula": "ZnAl4As4Se", "space_group": "R3m", "property": "second-order optical susceptibility", "method": {"name": "r²SCAN perturbation theory to third order, for the electrons at low frequency with the ions held", "program": "The DFT code, with our own scripts for the figures over directions", "known_error": "In our tests on 17 crystals with gaps over 1.5 eV in r²SCAN, a main entry was typically 15% from the one measured with infrared light and at worst 3 times it, in NaNO₂, and small entries were far rougher."}, "notes": ["The response has local fields but no excitons, and keeps r²SCAN's own gap, which is about 2.1 eV on its k-mesh, though a mesh can miss the band edges.", "d is half of χ⁽²⁾, in Voigt's notation with x along a and z along c. Symmetry, and Kleinman's at low frequency, gives the entries that aren't listed, and all change sign in the inverted crystal.", "A powder's d is Kurtz and Perry's root mean square over orientations, which ignores phase matching. The largest d is a size, without its sign.", "The remaining notes are on the crystal's structure and ground state.", "The gap in r²SCAN is typically 20 to 30% too narrow, by our tests."], "structure": {"cell": {"a": 4.014, "c": 49.143}, "sites": [["Zn", "3a", 0, 0, 0], ["Al", "3a", 0, 0, 0.1986], ["Al", "3a", 0, 0, 0.3984], ["Al", "3a", 0, 0, 0.5984], ["Al", "3a", 0, 0, 0.7985], ["As", "3a", 0, 0, 0.0488], ["As", "3a", 0, 0, 0.2489], ["As", "3a", 0, 0, 0.4488], ["As", "3a", 0, 0, 0.8488], ["Se", "3a", 0, 0, 0.6476]], "relaxed_in": "r²SCAN", "starting_structure": "a calculated one, made by putting other elements into a structure from the Materials Project or the Crystallography Open Database and relaxing it with the learned potential PET-OMat"}, "values": {"powder_d_pm_per_V": 23.2, "largest_d_with_pump_and_harmonic_polarised_alike_pm_per_V": 32.5, "light_polarised_for_that_d": "along c", "d_pm_per_V": {"d33": 32.5, "d22": -21.2, "d31": -16.7}, "refractive_indices_for_light_polarised": {"across c": 2.801, "along c": 2.817}, "miller_ratio_pm_per_V": 0.071}, "ground_state": {"method": "r²SCAN", "program": "dft", "energy_above_hull_meV_per_atom": 4, "magnetic_order": "none"}, "notes_on_the_results": {"notes": ["Miller's ratio is the powder's d over the cube of the mean linear susceptibility. The run bounds its own numerical error at 0.01 pm/V in an entry of d."]}, "run_times": {"this_property": ["r²SCAN DFPT Raman tensors and χ⁽²⁾ with their ground state (10 atoms, 49 k-points, 392-point k-mesh for the density and further k-points of its own for the field's response): 6.5 min on 16 vCPUs (AMD EPYC)."]}}